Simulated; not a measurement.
{"formula": "Sr3Au8Al3", "space_group": "C2/m", "property": "electric field gradients and quadrupole couplings", "method": {"name": "r²SCAN", "program": "dft", "known_error": "These runs use's own PAW data, which differ from the ground state's."}, "notes": ["The gradients are for atoms at rest. Vzz is the tensor's principal value of largest size. A coupling is the size of eQVzz/h, for the isotope's tabulated quadrupole moment Q (Stone, IAEA, INDC(NDS)-0833, 2021). A site's number counts its element's sites in the structure's order.", "Spin–orbit coupling is left out, which can move the gradients at and beside Au. In our tests it moved some heavy elements' by next to nothing, and Bi's in Bi₂Se₃ by over half."], "caution": "Some of these results are doubtful; see the notes after them.", "values": {"sites": {"Sr1": {"Vzz_1e21_V_per_m2": -4.63, "asymmetry": 0.25, "isotope": "87Sr", "quadrupole_coupling_size_MHz": 34.2, "highest_NQR_line_MHz": 5.67}, "Sr2": {"Vzz_1e21_V_per_m2": 2.06, "asymmetry": 0.99, "isotope": "87Sr", "quadrupole_coupling_size_MHz": 15.2, "highest_NQR_line_MHz": 2.32}, "Au1": {"Vzz_1e21_V_per_m2": 27.7, "asymmetry": 0.27, "Vzz_axis": "at 80° to its shortest bond (to Al)", "isotope": "197Au", "quadrupole_coupling_size_MHz": 366, "highest_NQR_line_MHz": 185}, "Au2": {"Vzz_1e21_V_per_m2": 27.1, "asymmetry": 0.4, "Vzz_axis": "at 65° to its shortest bond (to Al)", "isotope": "197Au", "quadrupole_coupling_size_MHz": 359, "highest_NQR_line_MHz": 184}, "Au3": {"Vzz_1e21_V_per_m2": 31.8, "asymmetry": 0.6, "Vzz_axis": "at 84° to its shortest bond (to Al)", "isotope": "197Au", "quadrupole_coupling_size_MHz": 421, "highest_NQR_line_MHz": 222}, "Au4": {"Vzz_1e21_V_per_m2": 14.3, "asymmetry": 0.36, "Vzz_axis": "at 59° to its shortest bond (to Al)", "isotope": "197Au", "quadrupole_coupling_size_MHz": 189, "highest_NQR_line_MHz": 96.5}, "Al1": {"Vzz_1e21_V_per_m2": -1.09, "asymmetry": 0.4, "isotope": "27Al", "quadrupole_coupling_size_MHz": 3.85, "highest_NQR_line_MHz": 1.12}, "Al2": {"Vzz_1e21_V_per_m2": -1.14, "asymmetry": 0.25, "isotope": "27Al", "quadrupole_coupling_size_MHz": 4.04, "highest_NQR_line_MHz": 1.2}}}, "structure": {"cell": {"a": 16.812, "b": 4.521, "c": 9.228, "beta": 120.06}, "sites": [["Sr", "2a", 0, 0, 0], ["Sr", "4i", 0.2946, 0, 0.3483], ["Au", "4i", 0.1068, 0, 0.3807], ["Au", "4i", 0.1402, 0, 0.8376], ["Au", "4i", 0.359, 0, 0.7664], ["Au", "4i", 0.4799, 0, 0.3128], ["Al", "2c", 0, 0, 0.5], ["Al", "4i", 0.3193, 0, 0.9988]], "relaxed_in": "r²SCAN", "starting_structure": "a calculated one from the Alexandria database"}, "ground_state": {"method": "r²SCAN", "program": "dft", "energy_above_hull_meV_per_atom": 33, "magnetic_order": "none"}, "notes_on_the_results": {"notes": ["By Löwdin's projections in the DFT code, Au1's d orbitals hold 9.68 electrons, and dxy + dx²−y² − (dxz + dyz)/2 − dz² is −0.03, with z along the axis of Vzz; Au2's d orbitals hold 9.62 electrons, and dxy + dx²−y² − (dxz + dyz)/2 − dz² is −0.06, with z along the axis of Vzz; Au3's d orbitals hold 9.68 electrons, and dxy + dx²−y² − (dxz + dyz)/2 − dz² is −0.04, with z along the axis of Vzz. These counts move charge from anions to cations, so they compare only between sites with like neighbours, and to about 0.03 electron. A positive imbalance makes Vzz more positive, but uneven p orbitals, which aren't counted, often outweigh it.", "The gradient at Au1, Au2, Au3 and Au4 is less sure than the known error says. Those of linear gold(I) were 11 to 38% too small, and those of square-planar gold(III) up to 1.9 mm/s off, most of all where the measured one is near zero.", "At Sr1, Sr2, Al1 and Al2, a coarser mesh of k-points may change the gradient by up to a quarter, or by 0.04 × 10²¹ V/m² where it is small.", "Where the asymmetry is near 1, Vzz's sign and axis say little."]}, "run_times": {"this_property": ["r²SCAN single point with electric field gradients (14 atoms, 675 k-points): 99 s on 16 vCPUs (Intel Xeon).", "r²SCAN single point with electric field gradients on a coarser k-mesh as a check (14 atoms, 324 k-points): 49 s on 4 vCPUs (AMD EPYC).", "r²SCAN single point (14 atoms, 324 k-points): 21 s on 16 vCPUs (AMD EPYC).", "Together these used 35 vCPU-minutes."]}}